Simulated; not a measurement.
{"formula": "CaLa3Ru", "space_group": "P1", "property": "orbital make-up of the electronic states", "method": {"name": "r²SCAN, with Löwdin's projections of the states", "program": "our DFT code", "known_error": "In our tests on 61 crystals, our DFT code and VASP agreed within 0.05 eV on a centre and 1 point on a share nine times in ten, but another choice of orbitals often changes a share by 10 to 60% of itself, and typically moves a centre by 0.1 eV, or by 0.3 for an early metal's d and 0.7 for a metal's p."}, "notes": ["Our DFT code projects the states on free atoms' orbitals, made orthogonal by Löwdin's method, and our own script averages over energy, so counts and shares are approximate.", "A shell's centre is the mean energy of the middle 80% of its filled states, over all its element's atoms, and its marks are the means around their 10% and 90% points. Its count includes its share of the bonds, so a formally empty shell has one too.", "Energies are from the Fermi level, and states are counted down to −12 eV, or −17 for La 5d. A shell may have gaps between its marks, so its centre is a mean and needn't be a level. Weight in a distant band can pull a mark far out, and the centre too.", "Densities of states are of both spins, and are converged to about 5%, except beside narrow peaks and in dips. Those at the Fermi level are averaged over about 0.1 eV, so beside a steep edge they take in its tail.", "The rest of the states lies in shells that aren't named, such as most elements' outer s, or in no orbital, as between the atoms. Most metals' empty p shells aren't projected on, so their neighbours' counts and shares take in part of that weight.", "The empty d shell of Ca is projected on for the shares, and not for the counts.", "The d shells of Ca and La are wide enough to take in part of the neighbours' states, so their weight in the filled states and at the Fermi level can be too high.", "The f shell of La is empty in the free atom, so its count is mixed in from other states, and its weight in the filled states and at the Fermi level depends much on the projection."], "structure": {"cell": {"a": 6.88, "b": 7.601, "c": 7.92, "alpha": 74.6, "beta": 88.51, "gamma": 63.91}, "sites": [["Ca", "1a", 0, 0, 0], ["Ca", "1a", 0.0713, 0.5075, 0.8775], ["La", "1a", 0.0728, 0.5057, 0.3789], ["La", "1a", 0.4917, 0.0106, 0.737], ["La", "1a", 0.4963, 0.9989, 0.2442], ["La", "1a", 0.5615, 0.5135, 0.1155], ["La", "1a", 0.5708, 0.5022, 0.6383], ["La", "1a", 0.9881, 0.0062, 0.4961], ["Ru", "1a", 0.3023, 0.7362, 0.3255], ["Ru", "1a", 0.529, 0.2601, 0.444]], "relaxed_in": "r²SCAN", "starting_structure": "a calculated one from the Alexandria database"}, "values": {"filled_shells": {"La 5d": {"electrons_per_atom": 2.2, "centre_eV": -1.38, "lower_mark_eV": -2.8, "upper_mark_eV": -0.2}, "La 4f": {"electrons_per_atom": 0.1, "centre_eV": -1.65, "lower_mark_eV": -2.9, "upper_mark_eV": -0.2}, "Ru 4d": {"electrons_per_atom": 7.4, "centre_eV": -2.31, "lower_mark_eV": -3.1, "upper_mark_eV": -1.5}}, "states_at_the_fermi_level_per_eV_per_atom": 0.98, "mean_states_per_eV_per_atom_in_ranges_from_the_fermi_level": {"−1.5 to 0 eV": 0.89, "−0.3 to 0 eV": 0.9, "0 to 0.3 eV": 1.03, "0 to 1.5 eV": 1.53}, "shares_at_the_fermi_level_percent": {"La 5d": 64, "Ca 3d": 11, "Ru 4d": 5, "La 4f": 5, "the rest": 15}, "states_at_the_fermi_level_per_eV_per_atom_of_its_element": {"Ca 3d": 0.56, "La 5d": 1.03, "La 4f": 0.082, "Ru 4d": 0.26}}, "ground_state": {"method": "r²SCAN", "program": "our DFT code", "energy_above_hull_meV_per_atom": 40, "magnetic_order": "none"}, "notes_on_the_results": {"notes": ["Within 1.5 eV of the Fermi level the density of states, per eV and atom and averaged over about 0.1 eV, is highest (2.05) at +1.30 eV. Within 1.5 eV of the Fermi level it is lowest (0.73) at the lower end of that range."]}, "run_times": {"this_property": ["Our DFT code, r²SCAN single point with density of states, 2 runs (10 atoms, 180 k-points, 990-point k-mesh for the density of states): 2.3 to 3.9 min each on 16 vCPUs.", "Of these, the runs added for the analysis of the shells (methods run: r²SCAN) used 37 vCPU-minutes.", "Of these, the runs added for the analysis of the Fermi level (methods run: r²SCAN) used 62 vCPU-minutes.", "A calculation may also rest on runs that weren't added for it."]}}